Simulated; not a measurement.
{"property": "formation energy and charge levels of a defect in a 2D semiconductor or insulator", "host": "monolayer MoTe₂ (2H)", "formula": "MoTe2", "defect": "an interstitial of Hf inside the layer", "symbol": "Hf_i", "series": ["Interstitials in monolayer MoTe₂, with what is put in changing", "Monolayers with Hf as an interstitial, with the host changing"], "method": "Plane-wave PAW DFT in our DFT code, on a free-standing monolayer that repeats only in its plane, with no symmetry and no vibrations. r²SCAN+rVV10 made 102 rough relaxations in a cell of 36 sites at one k-point, from different sites, remade bonds, random moves and net spins, and from the lowest neutral shapes among 120 relaxations in a learned potential. The search had no starts from the learned potential PET-MAD. In 3,051 other cases its starts gave a neutral form over 0.1 eV (4% of a typical gap) below the other first starts' in 1.0%, and such a form of another defect in 2.4%. That test covered only neutral states. r²SCAN+rVV10 relaxed the lowest few at each charge in the main cell of 108 sites at Γ, and HSE06, which has no dispersion here, relaxed the lowest few of those, and each charge's shape at the next. r²SCAN+rVV10 also tried HSE06's lowest. rev-vdW-DF2 relaxed only r²SCAN+rVV10's lowest, or failing that HSE06's. Each of these three functionals has its own lattice, which is held. Forces were brought under 0.025 eV/Å. The charges from −2 to +2 were tried. The screened hybrid is a single point on HSE06's structure. It is r²SCAN with a share of exact exchange that follows the sheet's calculated screening, from 5% at short range to 100% at long range. Spin–orbit coupling is only in the values that name it, which are single points with any moment along the normal. Each listed charge's lowest state in the main cell was tested by our DFT code's search for lower electronic states. A charged cell is corrected to a lone defect by our own form of the dielectric-slab correction (after Komsa and others, Phys. Rev. X 4, 031044), with r²SCAN+rVV10's static polarisabilities and the far atoms' potentials.", "lab_check_and_known_error": "This kind missed its lab check for levels, sites and ionisation energies, and passed it for the type of doping. The levels were measured by tunnelling in Mo and W dichalcogenides on substrates, while these sheets are free, and are themselves uncertain by 0.1 to 0.35 eV. With spin–orbit shifts added, HSE06's one-electron levels missed 21 measured depths by 0.30 eV on average (14% of the gap, against a mark of 10%), mostly by being shallower, and ordered 87% of clearly different pairs rightly. Its charge transition levels missed 12 by 0.29 eV (15%), the screened hybrid's by 0.27 (14%), and both ordered only 55% rightly. HSE06 had the measured type of doping in 24 of 26 cases, and the site, shape or spin in 10 of 14, some of them measured on thicker crystals, and two hosts' ionisation energies missed by 3% on average. Before doubtful measurements were set aside those were 25 of 29, 10 of 15 and, for three hosts, 6%. No formation energy was checked against a measurement. In r²SCAN+rVV10, and mostly in Mo and W dichalcogenides, a cell about twice as large moved formation energies and levels by 0.02 eV on average (under 1% of the mean energy or gap), though a shallow carrier's can move by 0.2. In that functional VASP repeated 49 formation energies to 0.02 eV on average (0.7% of their mean size), and 99 levels to under 0.01 eV (0.3% of the gap). In 59 cases from across this kind, a search with three times the starts found an HSE06 state that was over 0.1 eV lower (4% of a typical gap) at 10 of 195 charges, by up to 0.85 eV, though at none in a Mo or W dichalcogenide.", "definitions": "A defect counts as named while its guests stay near their sites and no other atom leaves its own by most of a bond. Other defects of the same atoms, such as swaps, weren't searched in full. Charge transition levels are thermodynamic, between the lowest shapes and spins found at each charge, and include the weakly screened energy of charging a sheet in vacuum. Of the band gaps, only the screened hybrid's and G₀W₀'s have that energy too, so a level just beyond another method's edge (a negative depth) can be inside a free sheet's gap. The screened hybrid's depths can be a few tenths of an eV too large, as its gap is mostly wider than G₀W₀'s and lacks spin–orbit coupling. A substrate or a dielectric would narrow the gap, and make donors and acceptors shallower. A carrier spreads over the cell if its mean weight on the outer half of the atoms is over 60% of that on all. A charge that is only such a carrier isn't counted, and a method that doesn't hold a charge has no value for its levels. A defect that is positive at mid-gap acts as a donor, and one that is negative as an acceptor, while a neutral one may still be a deep trap. There two charges are given where a level lies within 0.1 eV, and a neutral defect's spread carrier counts as given up. The screening length is 2π times the in-plane polarisability. One-electron levels are Kohn–Sham eigenvalues above that method's valence band, aligned by the far atoms with no charge correction. They're among the ten bands on either side of the last filled one, less those that spread over the cell. Without spin or spin–orbit coupling each holds two electrons. HSE06's solid reservoirs have r²SCAN+rVV10's cells, which are scaled to its own minimum unless they hold layers, chains or molecules. In a limit that is rich in one of the host's elements, the monolayer sets the other's, and no further compound is considered. A method in which the monolayer is unstable against its elements has no such limits. Heights count from the bent sheet, and nearest atoms are in Å from the defect's middle, with z along the normal. Moments are Hirshfeld's. A small v is a vacancy.", "notes": ["Hf_i(-2) has opposed moments in HSE06, which favours them, so it may be a broken-symmetry stand-in for the true spin state. Its largest moment is 0.7 μB there, and 0.1 in r²SCAN+rVV10.", "In HSE06 the level to the charge +2 lies well inside the valence band, and isn't listed.", "In HSE06 the charge +1 is stable over less than 0.15 eV, which is within the method's error."], "host_values": {"lattice_constants_Å": {"HSE06": [3.512], "r²SCAN+rVV10": [3.54], "rev-vdW-DF2": [3.538]}, "bonds_in_HSE06_Å": {"Mo–Te": [2.7]}, "band_gap_eV": {"HSE06": 1.57, "screened hybrid": 1.9, "r²SCAN+rVV10": 1.17, "rev-vdW-DF2": 1.11, "r²SCAN+rVV10 with spin–orbit coupling": 1.04, "G₀W₀ from r²SCAN, on HSE06's structure": 1.67}, "valence_band_from_the_vacuum_eV": {"HSE06": -5.22, "screened hybrid": -5.4, "r²SCAN+rVV10": -5.08, "rev-vdW-DF2": -5.08, "r²SCAN+rVV10 with spin–orbit coupling": -4.95}, "static_screening_length_in_r²SCAN+rVV10_Å": 67.6, "carriers_trapped_by_the_perfect_sheet": {"about": "In the same cells and methods, the sheet with no defect was searched for a pair of holes or of electrons that traps itself, from joined atoms and broken bonds, and in HSE06 for a single carrier, from a few distortions. A positive depth means that they are lower trapped than in the band, and a negative one that the state is metastable. No barrier to trapping was calculated, and none of this was checked against a measurement.", "states": [{"carriers": "an electron", "structure_in_HSE06": "No bond is made or broken. The largest moment is 0.78 μB, on Mo.", "transition": "(0/-1)", "below_the_conduction_band_eV": {"HSE06": -0.06, "screened hybrid": 0.02}}, {"carriers": "two electrons", "structure_in_HSE06": "No bond is made or broken. The largest moment is 0.80 μB, on Mo.", "transition": "(0/-2)", "below_the_conduction_band_eV": {"HSE06": -0.33, "screened hybrid": -0.24}}]}, "formation_energy_eV_per_formula_unit": {"HSE06": -1.0, "r²SCAN+rVV10": -0.66, "rev-vdW-DF2": -0.53}}, "formation_energy_when_neutral_eV": {"from hcp Hf": {"HSE06": 0.57, "r²SCAN+rVV10": 0.74, "rev-vdW-DF2": 0.92}}, "energy_released_as_the_free_neutral_atom_joins_the_sheet_eV": {"HSE06": 5.54, "r²SCAN+rVV10": 5.95, "rev-vdW-DF2": 5.56}, "charge_with_the_Fermi_level_at_mid_gap": {"HSE06": "0", "screened hybrid": "0", "r²SCAN+rVV10": "0", "rev-vdW-DF2": "0"}, "charges_stable_within_the_gap": {"HSE06": [1, 0, -1], "screened hybrid": [1, 0, -1]}, "charge_transition_levels": [{"transition": "(+1/0)", "from_the_vacuum_eV": {"HSE06": -5.19, "screened hybrid": -5.09, "r²SCAN+rVV10": -5.13, "rev-vdW-DF2": -5.15, "r²SCAN+rVV10 with spin–orbit coupling": -5.11}, "above_the_valence_band_eV": {"HSE06": 0.03, "screened hybrid": 0.31, "r²SCAN+rVV10": -0.05, "rev-vdW-DF2": -0.07, "r²SCAN+rVV10 with spin–orbit coupling": -0.17}, "below_the_conduction_band_eV": {"HSE06": 1.54, "screened hybrid": 1.59, "r²SCAN+rVV10": 1.23, "rev-vdW-DF2": 1.18, "r²SCAN+rVV10 with spin–orbit coupling": 1.2}}, {"transition": "(0/-1)", "from_the_vacuum_eV": {"HSE06": -3.91, "screened hybrid": -3.85, "r²SCAN+rVV10": -3.91, "rev-vdW-DF2": -3.89, "r²SCAN+rVV10 with spin–orbit coupling": -3.89}, "above_the_valence_band_eV": {"HSE06": 1.3, "screened hybrid": 1.54, "r²SCAN+rVV10": 1.16, "rev-vdW-DF2": 1.19, "r²SCAN+rVV10 with spin–orbit coupling": 1.05}, "below_the_conduction_band_eV": {"HSE06": 0.27, "screened hybrid": 0.36, "r²SCAN+rVV10": 0.01, "rev-vdW-DF2": -0.08, "r²SCAN+rVV10 with spin–orbit coupling": -0.01}}, {"transition": "(-1/-2)", "from_the_vacuum_eV": {"HSE06": -3.35, "screened hybrid": -3.28, "r²SCAN+rVV10": -3.35, "rev-vdW-DF2": -3.42, "r²SCAN+rVV10 with spin–orbit coupling": -3.33}, "above_the_valence_band_eV": {"HSE06": 1.86, "screened hybrid": 2.12, "r²SCAN+rVV10": 1.73, "rev-vdW-DF2": 1.66, "r²SCAN+rVV10 with spin–orbit coupling": 1.61}, "below_the_conduction_band_eV": {"HSE06": -0.29, "screened hybrid": -0.22, "r²SCAN+rVV10": -0.56, "rev-vdW-DF2": -0.55, "r²SCAN+rVV10 with spin–orbit coupling": -0.57}, "notes_on_the_results": {"caution": ["In HSE06 and the screened hybrid the perfect sheet's own level for trapped electrons is deeper than this one or within 0.2 eV of it, so in this step the defect holds them little better, if at all."]}}], "agreement_of_the_methods": "HSE06, r²SCAN+rVV10 and rev-vdW-DF2 agree on the sign of the formation energy from the elements, and span 0.35 eV, or 38% of the largest. HSE06, screened hybrid, r²SCAN+rVV10 and rev-vdW-DF2 agree on its charge at mid-gap. From the vacuum, the 4 functionals' (+1/0) levels span 0.10 eV, or 6% of HSE06's gap. From the vacuum, the 4 functionals' (0/-1) levels span 0.06 eV, or 4% of HSE06's gap. From the vacuum, the 4 functionals' (-1/-2) levels span 0.14 eV, or 9% of HSE06's gap.", "states": [{"charge": 1, "method": "HSE06", "net_spin_μB": 1, "structure": "One Mo lies in the sheet's middle plane, in a hollow, with 2 Mo at 2.51 Å, 1 Hf at 2.62 Å and 6 Te at 2.73 (×4) and 2.75 (×2) Å. One Hf lies 0.66 Å sideways from a site of Mo, with 5 Mo at 2.62, 3.03 (×2) and 3.66 (×2) Å and 6 Te at 2.68 (×2) and 3.09 (×4) Å. Of the host's atoms, these have drawn together: Mo–Mo from 3.51 to 3.16 Å.", "largest_moments_μB": ["Mo 0.46", "Hf 0.17", "Mo 0.11", "Mo 0.11"], "Bader_charges_e": ["Mo +0.41", "Hf +1.56"], "one_electron_levels_in_the_gap_eV": {"HSE06": ["1.23: up, empty, 66% on Mo, 31% on Te", "1.38: up, empty, 68% on Mo, 31% on Te", "1.54: up, empty, 76% on Mo, 23% on Te", "0.61: down, empty, 59% on Mo, 26% on Te, 14% on Hf", "1.29: down, empty, 65% on Mo, 31% on Te", "1.43: down, empty, 68% on Mo, 31% on Te"], "r²SCAN+rVV10 with spin–orbit coupling": ["0.18: empty", "0.80: empty", "0.85 (×2): empty", "0.88: empty"]}, "charge_correction_eV": 0.66, "nearest_atoms": ["Mo -1.13 0.66 0.00", "Hf 1.13 -0.66 0.00", "Mo -1.19 3.16 0.00", "Mo -3.33 -0.55 0.00", "Te 2.60 -1.50 2.08", "Te 2.60 -1.50 -2.08", "Te 0.58 1.82 1.77", "Te 0.58 1.82 -1.77", "Te -1.29 -1.41 1.77", "Te -1.29 -1.41 -1.77", "Te -2.98 1.72 -1.74", "Te -2.98 1.72 1.74", "Mo 2.39 -3.41 0.00", "Mo 4.15 -0.36 0.00", "Mo 2.42 2.76 0.00", "Mo -1.18 -3.47 0.00", "Te 0.61 -4.41 -1.78", "Te 0.60 -4.41 1.78"], "next_states_found": [{"higher_by_eV": {"HSE06": 0.38}, "net_spin_μB": 3, "structure": "One Mo lies in the sheet's middle plane, in a hollow, with 2 Mo at 2.56 Å, 6 Te at 2.69 (×2), 2.73 (×2) and 2.79 (×2) Å and 1 Hf at 2.77 Å. One Hf lies 1.20 Å sideways from a site of Mo, with 8 Te at 2.72 (×2), 2.94 (×2), 3.24 (×2) and 3.71 (×2) Å and 4 Mo at 2.73, 2.77, 3.07 and 3.57 Å."}]}, {"charge": 0, "method": "HSE06", "net_spin_μB": 0, "structure": "One Mo lies in the sheet's middle plane, in a hollow, with 2 Mo at 2.49 Å, 1 Hf at 2.60 Å and 6 Te at 2.72 (×2) and 2.74 (×4) Å. One Hf lies 0.57 Å sideways from a site of Mo, with 5 Mo at 2.60, 3.12 (×2) and 3.64 (×2) Å and 6 Te at 2.70 (×2) and 3.04 (×4) Å. Of the host's atoms, these have drawn together: Mo–Mo from 3.51 to 3.16 Å (×2).", "Bader_charges_e": ["Mo +0.36", "Hf +1.58"], "one_electron_levels_in_the_gap_eV": {"HSE06": ["0.01: filled, 61% on Mo, 30% on Te, 10% on Hf", "1.36: empty, 66% on Mo, 30% on Te"], "r²SCAN+rVV10 with spin–orbit coupling": ["0.90 (×2): empty", "1.01 (×2): empty"]}, "nearest_atoms": ["Mo -1.12 0.65 0.00", "Hf 1.12 -0.65 0.00", "Mo -1.13 3.14 0.00", "Mo -3.29 -0.59 0.00", "Te 2.66 -1.54 2.05", "Te 2.65 -1.53 -2.04", "Te -2.92 1.68 1.76", "Te -2.92 1.68 -1.76", "Te 0.65 1.78 1.75", "Te -1.22 -1.45 1.75", "Te -1.22 -1.45 -1.75", "Te 0.65 1.78 -1.75", "Mo 4.23 -0.40 0.00", "Mo 2.46 -3.47 0.00", "Mo -1.11 -3.53 0.00", "Mo 2.50 2.72 0.00", "Mo -4.70 2.71 0.00"], "next_states_found": [{"higher_by_eV": {"HSE06": 0.47}, "net_spin_μB": 2, "structure": "One Mo lies in the sheet's middle plane, in a hollow, with 2 Mo at 2.55 Å, 6 Te at 2.69 (×2), 2.72 (×2) and 2.78 (×2) Å and 1 Hf at 2.73 Å. One Hf lies 1.09 Å sideways from a site of Mo, with 8 Te at 2.71 (×2), 2.96 (×2), 3.33 (×2) and 3.56 (×2) Å and 4 Mo at 2.73, 2.76, 3.15 and 3.44 Å. Its moments are opposed (a broken-symmetry state), so this isn't a true gap between multiplets."}]}, {"charge": -1, "method": "HSE06", "net_spin_μB": 1, "structure": "One Mo lies in the sheet's middle plane, in a hollow, with 2 Mo at 2.51 Å, 1 Hf at 2.59 Å and 6 Te at 2.70 (×2) and 2.74 (×4) Å. One Hf lies 0.53 Å sideways from a site of Mo, with 5 Mo at 2.59, 3.14 (×2) and 3.67 (×2) Å and 6 Te at 2.71 (×2) and 3.03 (×4) Å. Of the host's atoms, these have drawn together: Mo–Mo from 3.51 to 3.16 Å (×3).", "largest_moments_μB": ["Mo 0.80", "Mo 0.10", "Mo 0.07", "Mo 0.07", "Mo -0.07", "Mo -0.07"], "Bader_charges_e": ["Mo +0.35", "Hf +1.58"], "one_electron_levels_in_the_gap_eV": {"HSE06": ["0.00: up, filled, 59% on Mo, 31% on Te, 10% on Hf", "0.70: up, filled, 75% on Mo, 23% on Te", "1.54: up, empty, 66% on Mo, 31% on Te", "0.09: down, filled, 63% on Mo, 28% on Te, 9% on Hf", "1.51: down, empty, 61% on Mo, 34% on Te, 5% on Hf"], "r²SCAN+rVV10 with spin–orbit coupling": ["0.02: filled", "0.08: filled", "0.68: filled"]}, "charge_correction_eV": 0.62, "nearest_atoms": ["Mo 0.00 -1.29 0.00", "Hf 0.00 1.29 0.00", "Mo -2.17 -2.55 0.00", "Mo 2.17 -2.56 0.00", "Te 0.00 -3.33 1.77", "Te 0.00 -3.33 -1.77", "Te 0.00 3.09 2.04", "Te 0.00 3.08 -2.03", "Te -1.88 -0.32 1.74", "Te -1.88 -0.31 -1.74", "Te 1.88 -0.32 1.74", "Te 1.88 -0.32 -1.74", "Mo 1.76 3.90 0.00", "Mo -1.76 3.90 0.00", "Mo -3.63 0.82 0.00", "Mo 3.63 0.82 0.00", "Mo 0.01 -5.39 0.00"], "next_states_found": [{"higher_by_eV": {"HSE06": 0.13}, "net_spin_μB": 1, "structure": "One Mo lies in the sheet's middle plane, in a hollow, with 2 Mo at 2.57 Å, 6 Te at 2.68 (×2), 2.73 (×2) and 2.79 (×2) Å and 1 Hf at 2.82 Å. One Hf lies 1.32 Å sideways from a site of Mo, with 4 Mo at 2.71, 2.82, 2.89 and 3.72 Å and 6 Te at 2.74 (×2), 2.91 (×2) and 3.12 (×2) Å. From it, that site's other neighbours are 2 Te at 3.81 Å. Its moments are opposed (a broken-symmetry state), so this isn't a true gap between multiplets."}]}, {"charge": -2, "method": "HSE06", "net_spin_μB": 0, "structure": "One Mo lies in the sheet's middle plane, in a hollow, with 2 Mo at 2.56 and 2.58 Å, 6 Te at 2.67 (×2), 2.74 (×2) and 2.77 (×2) Å and 1 Hf at 2.83 Å. One Hf lies 1.35 Å sideways from a site of Mo, with 4 Mo at 2.74, 2.83, 2.85 and 3.77 Å and 6 Te at 2.75 (×2), 2.88 (×2) and 3.08 (×2) Å. From it, that site's other neighbours are 2 Te at 3.81 Å.", "largest_moments_μB": ["Mo -0.72", "Mo 0.70", "Mo 0.08", "Mo 0.07", "Mo -0.07", "Mo -0.06"], "Bader_charges_e": ["Mo +0.39", "Hf +1.59"], "one_electron_levels_in_the_gap_eV": {"HSE06": ["0.11: up, filled, 68% on Mo, 30% on Te", "0.42: up, filled, 65% on Mo, 31% on Te", "0.70: up, filled, 67% on Mo, 27% on Te, 6% on Hf", "1.53: up, empty, 76% on Mo, 23% on Te", "0.13: down, filled, 68% on Mo, 30% on Te", "0.42: down, filled, 66% on Mo, 31% on Te", "0.70: down, filled, 67% on Mo, 27% on Te, 6% on Hf", "1.50: down, empty, 77% on Mo, 22% on Te"], "r²SCAN+rVV10 with spin–orbit coupling": ["0.09 (×2): filled", "0.40 (×2): filled", "0.64 (×2): filled", "1.03 (×2): empty"]}, "charge_correction_eV": 2.57, "nearest_atoms": ["Mo -1.46 0.45 0.00", "Hf 1.34 0.05 0.00", "Mo -3.70 -0.80 0.00", "Mo -1.72 3.02 0.00", "Te -1.64 -1.60 -1.71", "Te -1.64 -1.60 1.71", "Mo 3.94 -0.83 0.00", "Te 0.03 1.87 1.81", "Te 0.03 1.87 -1.81", "Te 2.08 -1.72 1.97", "Te 2.08 -1.72 -1.97", "Te -3.38 1.48 1.72", "Te -3.38 1.48 -1.72", "Mo 1.87 2.86 0.00", "Te 3.56 1.40 1.67", "Te 3.56 1.40 -1.67", "Mo -1.68 -3.71 0.00", "Mo 1.99 -3.66 0.00"], "next_states_found": [{"higher_by_eV": {"HSE06": 0.17}, "net_spin_μB": 2, "structure": "One Mo lies in the sheet's middle plane, in a hollow, with 2 Mo at 2.57 Å, 6 Te at 2.68 (×2), 2.74 (×2) and 2.78 (×2) Å and 1 Hf at 2.85 Å. One Hf lies 1.37 Å sideways from a site of Mo, with 4 Mo at 2.74, 2.85 (×2) and 3.80 Å and 6 Te at 2.75 (×2), 2.88 (×2) and 3.08 (×2) Å. From it, that site's other neighbours are 2 Te at 3.86 Å."}, {"higher_by_eV": {"HSE06": 0.37}, "net_spin_μB": 0, "structure": "One Mo lies in the sheet's middle plane, in a hollow, with 2 Mo at 2.51 Å, 1 Hf at 2.59 Å and 6 Te at 2.70 (×2) and 2.74 (×4) Å. One Hf lies 0.52 Å sideways from a site of Mo, with 5 Mo at 2.59, 3.15, 3.17, 3.68 and 3.71 Å and 6 Te at 2.72 (×2) and 3.02 (×4) Å. Of the host's atoms, these have drawn together: Mo–Mo from 3.51 to 3.16 Å (×2)."}]}], "lowest_neutral_shapes_of_the_search": [{"method": "r²SCAN+rVV10, roughly, in the small cell", "above_the_lowest_eV": 0.0, "net_spin_μB": 0, "structure": "One Mo lies in the sheet's middle plane, in a hollow, with 2 Mo at 2.49 and 2.51 Å, 1 Hf at 2.60 Å and 6 Te at 2.74 (×4) and 2.75 (×2) Å. One Hf lies 0.59 Å sideways from a site of Mo, with 5 Mo at 2.60, 3.10, 3.13, 3.61 and 3.66 Å and 6 Te at 2.71 (×2), 3.03 (×2) and 3.05 (×2) Å. Of the host's atoms, these have drawn together: Mo–Mo from 3.54 to 3.15 Å and Mo–Mo from 3.54 to 3.16 Å."}, {"method": "r²SCAN+rVV10, roughly, in the small cell", "above_the_lowest_eV": 0.49, "net_spin_μB": 2, "structure": "One Mo lies in the sheet's middle plane, in a hollow, with 2 Mo at 2.56 and 2.59 Å, 6 Te at 2.69 (×2), 2.73 (×2) and 2.78 (×2) Å and 1 Hf at 2.71 Å. One Hf lies 1.09 Å sideways from a site of Mo, with 4 Mo at 2.71, 2.78, 3.12 and 3.40 Å and 8 Te at 2.73 (×2), 2.94 (×2), 3.32 (×2) and 3.60 (×2) Å. Of the host's atoms, these have drawn together: Mo–Mo from 3.54 to 3.19 Å (×2)."}, {"method": "r²SCAN+rVV10, roughly, in the small cell", "above_the_lowest_eV": 0.82, "net_spin_μB": 4, "structure": "One Mo lies in the sheet's middle plane, in a hollow, with 2 Mo at 2.59 Å, 6 Te at 2.69 (×2), 2.75 (×2) and 2.78 (×2) Å and 1 Hf at 2.76 Å. One Hf lies 1.21 Å sideways from a site of Mo, with 8 Te at 2.72 (×2), 2.93 (×2), 3.22 (×2) and 3.75 (×2) Å and 4 Mo at 2.75 (×2), 3.05 and 3.58 Å. Of the host's atoms, these have drawn together: Mo–Mo from 3.54 to 3.19 Å."}, {"method": "r²SCAN+rVV10, roughly, in the small cell", "above_the_lowest_eV": 1.72, "net_spin_μB": 0, "structure": "One Hf lies in the sheet's middle plane, in a hollow, with 3 Mo at 2.54 Å and 6 Te at 2.80 Å. Of the host's atoms, these have drawn together: Mo–Mo from 3.54 to 3.10 Å, Mo–Mo from 3.54 to 3.11 Å, Mo–Mo from 3.54 to 3.12 Å (×2) and Mo–Mo from 3.54 to 3.18 Å (×2)."}], "run_times": ["r²SCAN+rVV10 single point in our DFT code (36 atoms): 14 s on 4 vCPUs (AMD EPYC).", "r²SCAN+rVV10 rough relaxations of the search, up to eight in turn, in our DFT code, 24 runs (37 atoms): 85 to 2,022 s each on 4 vCPUs (AMD EPYC 9755).", "relaxations with a learned potential, and not DFT (37 atoms): 5 s on one shared H100.", "r²SCAN+rVV10 single point in our DFT code, 7 runs (108 to 109 atoms): 43 to 545 s each on 16 vCPUs (AMD EPYC, AMD EPYC 9755, Intel Xeon 6975P-C).", "r²SCAN+rVV10 relaxation in our DFT code, 17 runs (109 atoms): 144 to 2,030 s each on 16 vCPUs (AMD EPYC 9755, Intel Xeon 6975P-C, Intel Xeon Platinum 8488C).", "HSE06 single point in our DFT code (108 atoms): 14 s on one H100.", "HSE06 relaxation in our DFT code, 16 runs (109 atoms): 14 to 56 s each on one H100.", "r²SCAN+rVV10 search for a lower electronic state in our DFT code, 6 runs (109 atoms): 634 to 2,663 s each on 16 vCPUs (AMD EPYC 9755, Intel Xeon 6975P-C, Intel Xeon Platinum 8488C).", "HSE06 search for a lower electronic state in our DFT code, 6 runs (109 atoms): 62 to 184 s each on one H100.", "screened hybrid single point in our DFT code (108 atoms): 31 s on one H200.", "screened hybrid single point with a search for a lower electronic state in our DFT code, 5 runs (109 atoms): 55 to 193 s each on one H100.", "rev-vdW-DF2 single point in our DFT code (108 atoms): 26 s on 16 vCPUs (AMD EPYC).", "rev-vdW-DF2 relaxation with a search for a lower electronic state in our DFT code, 5 runs (109 atoms): 126 to 565 s each on 16 vCPUs (AMD EPYC 9755).", "r²SCAN+rVV10 spin–orbit single point in our DFT code (108 atoms): 15 s on one H200.", "r²SCAN+rVV10 spin–orbit single point with a search for a lower electronic state in our DFT code, 5 runs (109 atoms): 25 to 110 s each on one H100."]}